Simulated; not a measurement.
{"series": "Ti(N(CH3)2)2(C2H5)Cl* → Ti(N(CH3)2)2(C2H4)Cl* + H*, on the clean faces of conductors", "what_changes": "the face", "about": "These values are gathered from the members' own records, and the series may have further members that aren't given here. A pair of members is compared in the methods that have both. The methods disagree on it if two put it in opposite orders, each by more than any stated margin, and it's otherwise too close to tell if one is within that margin. Signs are counted likewise. A percentage is null where the mean size is within the margin. Agreement between methods doesn't show that they're right.", "quantities": [{"quantity": "the reaction's energy, in eV", "methods_and_checks": ["Plane-wave PAW DFT. rev-vdW-DF2 made the structures and vibrations, from starts that learned potentials proposed, and r²SCAN+rVV10, optB88-vdW and RPBE are single points on those structures. optB88-vdW is close kin to rev-vdW-DF2, so their agreement shows little, and RPBE has no dispersion, so it binds large fragments too weakly. A star marks what is adsorbed. Each fragment is alone in its cell on a clean face, where a film that grows is crowded and rough. Energies are electronic, with no zero-point energy unless they say so. Against 9 binding energies of H, O and small molecules on Ru, Rh and Ir, derived from measurements, the mean absolute error was 0.33 eV (29% of the mean size) in rev-vdW-DF2, 0.49 (43%) in r²SCAN+rVV10, 0.33 (29%) in optB88-vdW and 0.29 (25%) in RPBE. In rev-vdW-DF2, all of them were too strong. RPBE's error is mostly that of NH₃ and two alkanes, which it binds too weakly or not at all. In rev-vdW-DF2, 7 differences between them of over 0.2 eV (0.61 on average) were 25% off, and 100% had the right sign. So rev-vdW-DF2 missed our pass mark (0.2 eV and 25%, with differences under 50% off and 85% right in sign). Trends between faces are barely tested. No measured case had a halogen, a precursor or a large ligand, or was on Mo or a compound. In all 26 whole reactions that were checked against tabulated enthalpies (of metal halides, carbonyls and RuO₄), all four methods put the way from the gaseous precursor to the film too far uphill, by a mean 1.6 to 1.9 eV a molecule (47% to 57% of the mean size). Their spread doesn't show this error, and how it's shared among the steps is unknown."], "members": [{"member": "Al₃Ti(110)", "rev-vdW-DF2": 0.46, "r²SCAN+rVV10": 0.5, "optB88-vdW": 0.44, "RPBE": 0.53}, {"member": "γ-TiAl(110)", "rev-vdW-DF2": 0.15, "r²SCAN+rVV10": 0.14, "optB88-vdW": 0.14, "RPBE": 0.2}], "agreement": {"margin": 0.05, "all methods but RPBE": {"on_each_member's_sign": {"agree": 2, "disagree": 0}, "on_each_pair's_order": {"agree": 1, "disagree": 0}}, "all methods": {"on_each_member's_sign": {"agree": 2, "disagree": 0}, "on_each_pair's_order": {"agree": 1, "disagree": 0}}, "r²SCAN+rVV10 against rev-vdW-DF2": {"on_each_member's_sign": {"agree": 2, "disagree": 0}, "on_each_pair's_order": {"agree": 1, "disagree": 0}, "mean_difference": 0.015, "mean_absolute_difference_as_percent_of_the_mean_size": 8.2, "mean_absolute_difference_in_changes_between_members_as_percent_of_their_mean_size": 16.1}, "optB88-vdW against rev-vdW-DF2": {"on_each_member's_sign": {"agree": 2, "disagree": 0}, "on_each_pair's_order": {"agree": 1, "disagree": 0}, "mean_difference": -0.015, "mean_absolute_difference_as_percent_of_the_mean_size": 4.9, "mean_absolute_difference_in_changes_between_members_as_percent_of_their_mean_size": 3.2}, "RPBE against rev-vdW-DF2": {"on_each_member's_sign": {"agree": 2, "disagree": 0}, "on_each_pair's_order": {"agree": 1, "disagree": 0}, "mean_difference": 0.06, "mean_absolute_difference_as_percent_of_the_mean_size": 19.7, "mean_absolute_difference_in_changes_between_members_as_percent_of_their_mean_size": 6.5}}}, {"quantity": "the barrier, as the rise from the reactants to the highest of them, the top and the products, in eV", "methods_and_checks": ["Plane-wave PAW DFT. rev-vdW-DF2 made the structures and vibrations, from starts that learned potentials proposed, and r²SCAN+rVV10, optB88-vdW and RPBE are single points on those structures. optB88-vdW is close kin to rev-vdW-DF2, so their agreement shows little, and RPBE has no dispersion, so it binds large fragments too weakly. A star marks what is adsorbed. Each fragment is alone in its cell on a clean face, where a film that grows is crowded and rough. Energies are electronic, with no zero-point energy unless they say so. Against 15 barriers of small molecules on Ru, Rh, Ir and NiAl, derived from measurements (three are those of functionals that match molecular beams, one of them RPBE), the mean absolute error was 0.41 eV (46% of the mean size) in rev-vdW-DF2, 0.50 (55%) in r²SCAN+rVV10, 0.35 (39%) in optB88-vdW and 0.16 (18%) in RPBE. On average rev-vdW-DF2 put the 7 from the gas 0.56 eV (77%) too low, the 5 splittings on the surface 0.29 eV (31%) too low and the 3 recombinations 0.28 eV (22%) too high. In rev-vdW-DF2, 29 differences between them of over 0.2 eV (0.87 on average) were 58% off, and 86% had the right sign. So rev-vdW-DF2 missed our pass mark (0.2 eV and 25%, with differences under 50% off and 85% right in sign). RPBE met it. Trends between faces are barely tested. No measured case had a halogen, a precursor or a large ligand, or was on Mo or a silicide. In all 26 whole reactions that were checked against tabulated enthalpies (of metal halides, carbonyls and RuO₄), all four methods put the way from the gaseous precursor to the film too far uphill, by a mean 1.6 to 1.9 eV a molecule (47% to 57% of the mean size). Their spread doesn't show this error, and how it's shared among the steps is unknown."], "members": [{"member": "Al₃Ti(110)", "note": "Further bonds part past its top.", "rev-vdW-DF2": 0.53, "r²SCAN+rVV10": 0.57, "optB88-vdW": 0.52, "RPBE": 0.53}, {"member": "γ-TiAl(110)", "note": "Further bonds part past its top.", "rev-vdW-DF2": 0.58, "r²SCAN+rVV10": 0.63, "optB88-vdW": 0.57, "RPBE": 0.59}], "agreement": {"margin": 0.05, "all methods but RPBE": {"on_each_member's_sign": {"agree": 2, "disagree": 0}, "on_each_pair's_order": {"agree": 0, "disagree": 0, "too_close_to_tell": 1}}, "all methods": {"on_each_member's_sign": {"agree": 2, "disagree": 0}, "on_each_pair's_order": {"agree": 0, "disagree": 0, "too_close_to_tell": 1}}, "r²SCAN+rVV10 against rev-vdW-DF2": {"on_each_member's_sign": {"agree": 2, "disagree": 0}, "on_each_pair's_order": {"agree": 0, "disagree": 0, "too_close_to_tell": 1}, "mean_difference": 0.045, "mean_absolute_difference_as_percent_of_the_mean_size": 8.1, "mean_absolute_difference_in_changes_between_members_as_percent_of_their_mean_size": null}, "optB88-vdW against rev-vdW-DF2": {"on_each_member's_sign": {"agree": 2, "disagree": 0}, "on_each_pair's_order": {"agree": 0, "disagree": 0, "too_close_to_tell": 1}, "mean_difference": -0.01, "mean_absolute_difference_as_percent_of_the_mean_size": 1.8, "mean_absolute_difference_in_changes_between_members_as_percent_of_their_mean_size": null}, "RPBE against rev-vdW-DF2": {"on_each_member's_sign": {"agree": 2, "disagree": 0}, "on_each_pair's_order": {"agree": 0, "disagree": 0, "too_close_to_tell": 1}, "mean_difference": 0.005, "mean_absolute_difference_as_percent_of_the_mean_size": 0.9, "mean_absolute_difference_in_changes_between_members_as_percent_of_their_mean_size": null}}}]}